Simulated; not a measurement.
{"formula": "CsFeZrSe3", "space_group": "P2_1/m", "property": "relaxed structure and formation energy", "method": {"name": "r²SCAN+rVV10", "program": "dft"}, "notes": ["A learned potential took the relaxation's first steps, and DFT finished it. No distortion of lower symmetry was looked for, except any that an order of spins or orbitals brings, so the crystal may be unstable against one.", "The hull is built from a list of measured and predicted phases of these elements, in the same method. Most of those were relaxed by a learned potential and then loosely by DFT, which in a few left the potential's cell as it was.", "In our tests the cohesive energies of 22 transition metals missed by 0.4 eV per atom on average, and a compound carries its elements' errors in proportion.", "A label such as Se1 counts that element's sites, in the structure's order.", "Our list of phases has no other structure of this formula, so none was compared.", "Its gap is called direct or indirect in the zone of the magnetic cell, which is twice as large as the crystal's primitive cell and folds its bands.", "r²SCAN's large moments can open a gap in a chalcogenide or pnictide of Fe, Co or Ni that is really a metal, as FeSe is, though a real gap may also be over twice as wide.", "r²SCAN+rVV10 can choose the wrong magnetic order, or give one to a crystal that really has none.", "r²SCAN puts the magnetic metals Cr, Fe and Co too low in energy beside many of their compounds, so this crystal's energy above the hull may be too high."], "structure": {"cell": {"a": 9.331, "b": 3.905, "c": 10.079, "beta": 116.43}, "sites": [["Cs", "2e", 0.2418, 0.25, 0.2583], ["Fe", "2e", 0.0954, 0.25, 0.6175], ["Zr", "2e", 0.6941, 0.25, 0.1578], ["Se", "2e", 0.1185, 0.25, 0.867], ["Se", "2e", 0.5171, 0.25, 0.8529], ["Se", "2e", 0.7987, 0.25, 0.4587]], "relaxed_in": "r²SCAN+rVV10", "before_relaxation": {"source": "a calculated one from the Alexandria database", "space_group": "P2_1/m", "cell": {"a": 9.612, "b": 3.878, "c": 10.174, "beta": 116.7}, "sites": [["Cs", "2e", 0.2265, 0.25, 0.2502], ["Fe", "2e", 0.0706, 0.25, 0.5927], ["Zr", "2e", 0.6829, 0.25, 0.1621], ["Se", "2e", 0.1263, 0.25, 0.8524], ["Se", "2e", 0.528, 0.25, 0.8562], ["Se", "2e", 0.7867, 0.25, 0.4553]]}}, "values": {"formation_energy_eV_per_atom": -1.282, "energy_above_hull_meV_per_atom": 15, "cohesive_energy_eV_per_atom": 4.58, "band_gap_eV": 0.3, "gap_is_direct": false, "least_direct_gap_eV": 0.34, "density_g_per_cm3": 5.22, "volume_Å3_per_atom": 27.41, "magnetic_order": "antiferromagnetic", "kind_of_order_is_decided_in_this_method": true, "net_moment_μB_per_formula_unit": 0.0, "dimensions_of_bonding": 3, "is_polar": false, "nearest_neighbours_Å": {"Fe–Se": 2.43, "Zr–Se": 2.71, "Cs–Se": 3.52}, "neighbours": {"Cs": "7 Se at 3.52 to 3.61 Å", "Fe": "4 Se (1 at 2.43, 2 at 2.46 and 1 at 2.51 Å), 2 Fe at 2.97 Å and 2 Zr at 2.97 Å [FeSe₄ tetrahedron, angles 103 to 117°]", "Zr": "6 Se (2 at 2.71, 3 at 2.74 and 1 at 2.77 Å) and 2 Fe at 2.97 Å [ZrSe₆ octahedron, angles 84 to 100°]", "Se1": "1 Fe at 2.43 Å, 2 Zr at 2.71 Å and 3 Cs (1 at 3.58 and 2 at 3.60 Å)", "Se2": "3 Zr (2 at 2.74 and 1 at 2.77 Å) and 2 Cs at 3.52 Å", "Se3": "3 Fe (2 at 2.46 and 1 at 2.51 Å), 1 Zr at 2.74 Å and 2 Cs at 3.61 Å"}, "shortest_distances_of_other_pairs_Å": {"Cs–Cs": 3.91, "Zr–Zr": 3.91}, "lowest_mixture_of_other_formulas": [{"formula": "CsZr2Se4", "space_group": "P2_1/m", "share_of_atoms": 0.5, "formation_energy_eV_per_atom": -1.656, "structure_is_from": "our own calculations"}, {"formula": "CsFe2Se3", "space_group": "Cmcm", "share_of_atoms": 0.286, "formation_energy_eV_per_atom": -0.821, "structure_is_from": "the Materials Project"}, {"formula": "Cs2ZrSe3", "space_group": "Cmcm", "share_of_atoms": 0.143, "formation_energy_eV_per_atom": -1.641, "structure_is_from": "the Materials Project"}, {"formula": "Fe", "share_of_atoms": 0.071}], "energy_above_that_mixture_meV_per_atom": 15}, "notes_on_the_results": {"notes": ["Through its 4 Se, Fe shares edges with 2 Fe and 2 Zr, and corners with 2 Fe (Fe–Se–Fe 105°) and 1 Zr. Through its 6 Se, Zr shares edges with 2 Fe and 4 Zr, and a corner with 1 Fe. That count leaves out Cs.", "The formation energy is relative to bcc Cs, ferromagnetic bcc Fe, ω-Zr (lower in r²SCAN+rVV10 than its usual form) and trigonal Se."], "on_the_method": {"known_error": "On compounds with a large volume per atom in our tests, it missed measured formation enthalpies by 0.06 eV per atom and volumes by 1.7% on average. Its competing phases and elements may have used any of our builds. Put on one zero, their energies agreed within 0.13 meV per atom in nine of ten, but about one magnetic run in fifty ended in another state."}}, "run_times": {"relaxation_and_ground_state": ["The learned potential PET-OMat, first guess at the structure, which DFT may not use (12 atoms): 7 s on 4 vCPUs (AMD EPYC).", "r²SCAN+rVV10 single point (12 atoms, 32 k-points, spin-polarised): 43 s on 4 vCPUs (Intel Xeon).", "r²SCAN+rVV10 single point, 26 runs: from 8 s (12 atoms, 120 k-points, light settings) to 90 s (24 atoms, 64 k-points, spin-polarised) on 16 vCPUs, summing to 14 min.", "r²SCAN+rVV10 relaxation, 3 runs (spin-polarised): from 37 s (12 atoms, 120 k-points, 6 steps) to 90 s (12 atoms, 120 k-points, 7 steps) on 16 vCPUs (Intel Xeon), summing to 3.5 min.", "r²SCAN+rVV10 single point with band energies, 2 runs (24 atoms, 64 k-points, spin-polarised): 1.9 min (bands at 32 k-points) and 2.6 min (bands at 70 k-points) on 16 vCPUs (Intel Xeon).", "Together these used 5.8 vCPU-hours."]}}